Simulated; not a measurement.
{"formula": "Sr2PdAuIn4", "space_group": "Amm2", "property": "surface energy and work function", "of": {"face": "(0 1 0)", "termination": "Sr2PdAuIn4, with Sr2PdAuIn4 at 2.30 Å beneath it as cut"}, "method": {"name": "r²SCAN on a slab", "program": "dft", "known_error": "In our r²SCAN tests, work functions were 0.2 eV too low on average and up to 0.7 (37 faces of 16 crystals), and five elements' mean surface energies within 21% of measurement; compounds' are untested."}, "notes": ["The surface stress is rough: in our test on one face of a metal, it went from 0.8 to 1.9 N/m with the mesh and the thickness.", "The cut breaks 18.2 Sr–In (3.43 to 3.67 Å), 4.5 Au–In (2.89 Å), 4.5 In–In (3.33 Å), 4.5 Pd–In (2.85 Å), 2.3 Sr–Au (3.33 Å) and 2.3 Sr–Pd (3.37 Å) bonds per nm², for the two new faces together.", "The slab is bare and stoichiometric. A learned potential (PET-OMat) chose its cut and starting positions, from which r²SCAN relaxed it. A reconstruction may have been missed, and no other thickness was tried.", "The values leave out spin–orbit coupling."], "structure": {"cell": {"a": 7.871, "b": 4.593, "c": 11.173}, "sites": [["Sr", "2a", 0, 0, 0], ["Sr", "2b", 0.5, 0, 0.1273], ["Pd", "2a", 0, 0, 0.2793], ["Au", "2b", 0.5, 0, 0.8435], ["In", "4c", 0.1916, 0, 0.711], ["In", "4c", 0.2996, 0, 0.4134]], "relaxed_in": "r²SCAN", "starting_structure": "a calculated one from the Open Quantum Materials Database", "slab": {"atoms": 40, "thickness_A": 11.5, "surface_cell": {"a": 7.87, "b": 11.17, "gamma": 90.0}}}, "values": {"surface_energy_J_per_m2": 0.88, "work_function_eV": 3.58, "tensile_surface_stress_averaged_over_directions_N_per_m": 1.1, "outer_atoms_move_out_from_slab_middle_A": {"Pd": -0.2, "Au": -0.13, "In": 0.05, "Sr": -0.04}}, "ground_state": {"method": "r²SCAN", "program": "dft", "energy_above_hull_meV_per_atom": 4, "magnetic_order": "none"}, "run_times": {"this_property": ["The learned potential PET-OMat, first guess at the structure, which DFT may not use (8 atoms): 8 s on 4 vCPUs (AMD EPYC).", "The learned potential PET-OMat, screening and relaxations of candidate slabs, 3 runs (at most 112 atoms): from 33 s (1 face) to 3.2 min (14 faces) on 16 vCPUs (Intel Xeon), summing to 4.6 min.", "r²SCAN relaxation in a fixed cell, 6 runs (cell with vacuum): from 28 s (16 atoms, 64 k-points, 4 steps) to 2.5 min (48 atoms, 24 k-points, 5 steps) on 16 vCPUs, summing to 7.7 min.", "r²SCAN single point, 11 runs: from 12 s (8 atoms, 1,008 k-points) to 2.0 min (8 atoms, 1,015 k-points) on 16 vCPUs, summing to 11 min.", "Together these used 6.3 vCPU-hours.", "These runs were for 6 cuts of its faces together."]}}